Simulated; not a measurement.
{"formula": "AgBi3O2(PO4)2", "space_group": "P1", "property": "point defect", "of": {"defect": "O vacancy", "site": ["O", "1a", 0.8249, 0.3502, 0.0138]}, "method": {"name": "HSE06 supercell at one k-point, with the atoms held where r²SCAN left them after a search in PBEsol, and corrected for its size", "program": "VASP 6.6.1, with our DFT code for the band gap and the permittivities, and pydefect 0.10.1 for the correction", "known_error": "Seven anion vacancies' levels were 0.5 eV from measured ones on average."}, "notes": ["Only the nearest neighbours are listed, so longer bonds may be left out.", "In such a compound of Bi, HSE06's gap may be too wide as well as too narrow, and the levels' depths err with it.", "The remaining notes are on the crystal's structure and ground state.", "r²SCAN puts Cu's and Ag's filled d levels too high, so such a compound's gap is typically 0.8 to 1.5 eV too narrow, and can close.", "With spin–orbit coupling a gap in r²SCAN is usually too narrow, so it needn't be nearer the real one than the gap without."], "caution": "Some of these results are doubtful; see the notes after them.", "values": {"host_band_gap_eV": 3.72, "stable_charges": [2, 0], "further_charges_may_be_stable": true, "transition_levels": [{"charges": "+2/0", "above_valence_band_eV": 1.98, "below_conduction_band_eV": 1.74}]}, "structure": {"cell": {"a": 5.673, "b": 6.636, "c": 6.885, "alpha": 105.64, "beta": 109.56, "gamma": 99.34}, "sites": [["Ag", "1a", 0, 0, 0], ["Bi", "1a", 0.18, 0.5857, 0.072], ["Bi", "1a", 0.4304, 0.1922, 0.7336], ["Bi", "1a", 0.7499, 0.4104, 0.327], ["P", "1a", 0.3911, 0.6506, 0.6555], ["P", "1a", 0.8098, 0.9665, 0.4295], ["O", "1a", 0.2112, 0.6411, 0.4251], ["O", "1a", 0.2132, 0.5123, 0.7303], ["O", "1a", 0.3527, 0.3189, 0.064], ["O", "1a", 0.5036, 0.8876, 0.8157], ["O", "1a", 0.5965, 0.0818, 0.4408], ["O", "1a", 0.6054, 0.5406, 0.6436], ["O", "1a", 0.6696, 0.7254, 0.2754], ["O", "1a", 0.8249, 0.3502, 0.0138], ["O", "1a", 0.9751, 0.0839, 0.3334], ["O", "1a", 0.9912, 0.9746, 0.6555]], "relaxed_in": "r²SCAN", "starting_structure": "a guess, made by putting other elements into another crystal's structure, and relaxing or resizing it with learned potentials"}, "ground_state": {"method": "r²SCAN", "program": "our DFT code", "energy_above_hull_meV_per_atom": 5, "magnetic_order": "none"}, "notes_on_the_results": {"notes": ["Charges from +2 to 0 were calculated, in a supercell of 80 atoms whose images lie 10.8 Å apart. There, at one mean-value k-point, away from Γ, VASP relaxed ten defect structures with PBEsol, and then, with r²SCAN, the best at each charge that the defect held. A relaxation stops, often at its first step in the second functional, once it is predicted to gain under 4 meV more in the first or 8 meV in the second, and that gain is counted. One that runs out of steps may have up to 50 meV left. The size correction (after Kumagai and Oba) uses a static permittivity of 17 to 32 by axis. Of three sites it is on the one that is lowest at a charge of +2, by 2.15 and 2.29 eV in PBEsol. Its other charges were started only there, and on another site its levels may differ. Of the ten sites that O has, only three were calculated.", "VASP then ran HSE06 on three of the defect's structures and on the perfect cell, with the atoms held. Those are the states that were stable in r²SCAN or might become so, and the hybrid hasn't tested any other charge. The valence-band top is the perfect cell's highest level, moved by r²SCAN's step from its k-point to the true top, and the gap of 3.7 eV is HSE06's by our DFT code. These values leave out spin–orbit coupling, which narrows the ground state's gap by 0.46 eV.", "As the Fermi level rises through the gap, the defect's charge goes from +2 to 0. (+2/0) lies 1.98 eV above the valence-band top and 1.74 eV below the conduction-band bottom. It takes more than one electron at once (negative U), and there the charge +1 lies 0.25 eV higher. No negative state was found to be stable in the gap.", "Counting from the valence-band top, the study from r²SCAN's energies, in the same gap, has (+2/0) at 1.87 eV.", "At a charge of +2, its 3 nearest Bi (at first 2.18 to 2.28 Å away) move about 0.35 Å outwards. At a charge of 0, one Ag atom nearby moves 1.3 Å towards the site, and then has 4 O at 2.42 to 2.51 Å and 3 Bi at 2.77 to 2.95 Å.", "No run was made at a negative charge, since the search stops where PBEsol shows no level of the defect's own for more electrons, so such a state isn't ruled out."]}, "run_times": {"this_property": ["Our DFT code, r²SCAN single point (16 atoms, 48 k-points): 19 s on 4 vCPUs (AMD EPYC).", "Our DFT code, HSE06 single point with band energies (16 atoms, 48 k-points, bands at 3 k-points): 3.0 min on 16 vCPUs (AMD EPYC).", "Our DFT code, r²SCAN single point with band energies (16 atoms, 100 k-points, bands at 4 k-points): 12 s on 16 vCPUs (AMD EPYC).", "Our DFT code, r²SCAN DFPT Γ-point phonons, permittivity and Born charges with their ground state (16 atoms, 80 k-points, further k-points of its own for the field's response): 92 s on 16 vCPUs (AMD EPYC).", "pydefect, finite-size charge corrections, 11 runs: 2 to 4 s each on 4 vCPUs (AMD EPYC), summing to 32 s.", "Its runs, timed or not, include those on the perfect crystal, and the semilocal search for the defect's structures."]}}